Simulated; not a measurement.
{"formula": "NiCr2S4", "space_group": "C2/m", "property": "magnetic ordering temperature, exchange couplings and magnons", "method": {"name": "r²SCAN linear response, with a classical Monte Carlo", "program": "The DFT code and UppASD 6.0.2"}, "notes": ["The spins are turned slightly, with all the electrons free to relax, and the energy is mapped on E = −Σ J e·e over pairs of unit vectors, so a positive J favours parallel spins.", "The Curie–Weiss temperature is much rougher than an ordering temperature, and can have the wrong sign where couplings compete.", "A coupling's neighbours are the number of such pairs that an atom of its first site has, on average.", "The remaining notes are on the crystal's structure and ground state.", "A real form can lie above another if it is made at high pressure or temperature. DFT can also misrank two forms, as r²SCAN puts rutile above anatase, and hcp Co above bcc.", "r²SCAN's large moments can open a gap in a chalcogenide or pnictide of Fe, Co or Ni that is really a metal, as FeSe is, though a real gap may also be over twice as wide.", "r²SCAN can choose the wrong magnetic order, or give one to a crystal that really has none."], "caution": "Some of these results are doubtful; see the notes after them.", "values": {"neel_temperature_K": 157, "mean_field_temperature_K": 255, "curie_weiss_temperature_K": -270, "model_keeps_the_order": true, "magnon_bandwidth_meV": null, "mean_spins_with_what_they_induce_μB": {"Ni": 1.69, "Cr": 2.8}, "chief_couplings": [{"pair": "Ni–Cr", "distance_Å": 2.92, "neighbours": 2, "spins": "opposed", "J_meV": -8.0}, {"pair": "Ni–Cr", "distance_Å": 4.28, "neighbours": 4, "spins": "parallel", "J_meV": -4.6}, {"pair": "Ni–Cr", "distance_Å": 4.36, "neighbours": 4, "spins": "opposed", "J_meV": -9.3}, {"pair": "Cr–Cr", "distance_Å": 3.22, "neighbours": 2, "spins": "opposed", "J_meV": -20.6}, {"pair": "Cr–Cr", "distance_Å": 3.44, "neighbours": 2, "spins": "parallel", "J_meV": -0.42}, {"pair": "Cr–Cr", "distance_Å": 3.63, "neighbours": 2, "spins": "parallel", "J_meV": 5.6}, {"pair": "Ni–Ni", "distance_Å": 3.44, "neighbours": 2, "spins": "parallel", "J_meV": -0.17}, {"pair": "Ni–Ni", "distance_Å": 8.1, "neighbours": 4, "spins": "parallel", "J_meV": -4.2}, {"pair": "Ni–Ni", "distance_Å": 8.18, "neighbours": 4, "spins": "opposed", "J_meV": -1.6}]}, "structure": {"cell": {"a": 12.469, "b": 3.445, "c": 5.898, "beta": 117}, "sites": [["Ni", "2a", 0, 0, 0], ["Cr", "4i", 0.262, 0, 0.2818], ["S", "4i", 0.1208, 0, 0.4474], ["S", "4i", 0.3656, 0, 0.0214]], "relaxed_in": "r²SCAN", "starting_structure": "a calculated one from the Materials Project"}, "measured": ["The measured Néel temperature is 180 K, by neutron diffraction, on a powder (Powell et al., Journal of Solid State Chemistry, 1997)."], "ground_state": {"method": "r²SCAN", "program": "dft", "energy_above_hull_meV_per_atom": 10, "magnetic_order": "antiferromagnetic"}, "notes_on_the_results": {"notes": ["In this calculation it is an insulator, with a gap of 0.50 eV. That is judged on a k-mesh, between whose points so narrow a gap may close.", "All of one atom's couplings add up to: Ni +37.5, Cr +74.1 meV. In such a sum each counts as positive where it favours this order. The model fades them out between 7 and 14 Å, and each sum is of the faded ones, though the chief couplings are given whole. Couplings that aren't listed change these sums markedly. In the model, parallel spins lie 71 meV per spin above this order, with the structure held.", "This order isn't quite stable in the model, but cooling it in UppASD finds nothing that is lower by a thousandth of its energy. But the DFT code, with all the couplings that its k-mesh gives and none faded out, warned that the order is unstable. So it is doubtful that the order holds, though the model keeps it.", "Since this order isn't stable in the model, it has no magnons.", "The response is on a k-mesh of 144 points, with a smearing of 0.05 eV.", "With the same couplings, quantum spins that all had one S would have mean-field and Curie–Weiss temperatures (S + 1)/S times as large as these classical ones. But the model's moments differ in size, and if the real spins do too, no such factor holds.", "For Cr, Mn, Fe and Ni, r²SCAN's couplings are usually too strong (judging by Alaei et al., arXiv:2504.15764). Classical spins order too low, which partly hides that in the temperature.", "The remaining notes are on the crystal's structure and ground state.", "The crystal lies 10 meV per atom above another structure of this formula, one from our own calculations in space group I4_1md.", "Against the structure on which the magnetic orders were first compared, the lowest one's relaxation strains the crystal by up to 1.7% and shifts atoms by up to 0.06 Å."]}, "run_times": {"this_property": ["r²SCAN single point (14 atoms, 100 k-points, spin-polarised, light settings): 5 s on 16 vCPUs (AMD EPYC).", "r²SCAN single point with exchange couplings (14 atoms, 144 k-points, spin-polarised): 5.3 min on 16 vCPUs (Intel Xeon).", "UppASD, classical Heisenberg Monte Carlo temperature scan with the model's ground state (6 spins and 902 couplings per cell, supercells of some thousands of spins): 2.6 min on 2 vCPUs (AMD EPYC).", "Together these used 91 vCPU-minutes."]}}